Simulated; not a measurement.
{"formula": "KAu(IO3)4", "space_group": "C2", "property": "spin–orbit splittings at the band edges", "method": {"name": "r²SCAN with spin–orbit coupling", "program": "dft", "known_error": "In our tests on 11 semiconductors with no atom heavier than tellurium, r²SCAN's split-off energies were typically 5% under the measured ones (in Carrier and Wei, arXiv:cond-mat/0403409), while its gaps are usually too narrow, and its spin splittings have had only one test against measurement (Sakano et al., arXiv:1205.3005)."}, "notes": ["The bands, and so the gap, were made self-consistent with spin–orbit coupling, with no atom moved.", "Coordinates of k are in the reciprocal axes of the conventional cell.", "The remaining notes are on the crystal's structure and ground state.", "In our tests on compounds of Rh, Ir, Pd, Pt or Au with oxygen or a halogen, the gap in r²SCAN was typically 30 to 50% narrower than HSE06's, which may itself be too wide."], "structure": {"cell": {"a": 13.477, "b": 5.485, "c": 8.373, "beta": 108.96}, "sites": [["K", "2a", 0, -0.008, 0], ["Au", "2b", 0, 0.8187, 0.5], ["I", "4c", 0.1533, 0.506, 0.3423], ["I", "4c", 0.1786, 0.5553, 0.8341], ["O", "4c", 0.0263, 0.4297, 0.1983], ["O", "4c", 0.1029, 0.8366, 0.7308], ["O", "4c", 0.1177, 0.82, 0.4043], ["O", "4c", 0.15, 0.3466, 0.5291], ["O", "4c", 0.1984, 0.1473, 0.1888], ["O", "4c", 0.1962, 0.6819, 0.0409]], "relaxed_in": "r²SCAN", "starting_structure": "a calculated one from the Materials Project"}, "values": {"r²SCAN_gap_without_the_coupling_eV": 2.66, "r²SCAN_gap_with_the_coupling_eV": 2.67, "valence_top_at": "near k = (0, 0.28, 0.5)", "conduction_bottom_at": "near k = (1, 0, −0.42)", "valence_spin_splitting_meV": 28, "conduction_spin_splitting_meV": 12, "conduction_spin_splitting_coefficient_α_eV_Å": 0.1}, "ground_state": {"method": "r²SCAN", "program": "dft", "energy_above_hull_meV_per_atom": 0, "magnetic_order": "none"}, "notes_on_the_results": {"notes": ["Without the coupling, neither edge is a threefold level that lies clear of the other bands, so no split-off energy is given.", "Spins at the valence edge: the band's two branches lie 28 meV apart, with their spins along [0 1 0]. The edge is a valley away from the k-points at which time reversal makes them meet, so it has no linear coefficient. Of such points the band comes nearest to the edge at the zone-boundary point k = (0, 0, 0.5), 24 meV lower, near which its branches part by 2αk, with α of 0.15 eV Å roughly along [1 0 2], 0.11 roughly along [3 0 −2], and 0.07 at right angles to both.", "Spins at the conduction edge: the band's two branches lie 12 meV apart. The edge lies 0.066 Å⁻¹ from the zone-boundary point k = (1, 0, −0.5), where time reversal makes them meet, and 3.1 meV lower than the band there. Near that point they part by 2αk, with a linear coefficient α of 0.10 eV Å roughly along [0 0 1], 0.08 roughly along [3 0 1], and under 0.05 at right angles to both. The spins point towards the point or away from it, in a radial pattern. Their component along any one axis makes up at most 55% of their squared length, with each direction of k weighted by its splitting squared. Rashba's pattern makes up 14% of the spins' squared length, with the same weights."]}, "run_times": {"this_property": ["r²SCAN+SOC single point with band energies (18 atoms, 36 k-points, with a search for the band edges over many further k-points): 88 s on 16 vCPUs (AMD EPYC)."]}}